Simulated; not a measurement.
{"formula": "CrSnO(BO3)", "space_group": "Pnma", "property": "phonon spectrum", "method": {"name": "harmonic phonons by finite displacements in r²SCAN+U", "program": "The DFT code for the forces and phonopy 4.13 for the interpolation, with our own scripts for the force constants and sums", "known_error": "In our tests of r²SCAN on magnetic insulators, mostly with a U, the highest optical frequency at Γ, without any longitudinal shift, was typically 1% from the measured one and at worst 35% (17 crystals), and the entropy, which lacks the spins' part, up to 22% too low (4)."}, "notes": ["The force constants are from frozen waves at 8 distinct wavevectors, on a superlattice that is at least 11 Å across.", "The LO–TO splitting is from Born charges and ε∞ found by perturbation theory with PBEsol+U, on the crystal as relaxed in PBEsol+U, with a U of 2.8 eV on Cr, so the longitudinal modes and the highest frequency are less sure than the rest.", "The sums over the modes are given whether or not the crystal survives to each temperature, and leave out anharmonicity, thermal expansion and the spins' part.", "An instability between the calculated wavevectors could be missed, as could a weak one to a uniform strain.", "The Debye temperature is that of a Debye spectrum with the same mean frequency, and can lie far from the usual one, which rests on the sound waves.", "The dispersion's lines are in the reciprocal axes of the conventional cell, and run from Γ up to the wave that doubles the primitive cell. A point with * is interpolated, which is least sure for the lowest branches, and can make a real mode imaginary. At ζ = 0 the longitudinal modes have their shift for that direction.", "Wavevectors q are in the reciprocal axes of the conventional cell.", "The values leave out spin–orbit coupling.", "The remaining notes are on the crystal's structure and ground state.", "In our tests on oxides, the gap in r²SCAN with a U missed measured ones by 0.5 eV on average, and was about as often too wide as too narrow.", "r²SCAN+U can choose the wrong magnetic order, or give one to a crystal that really has none."], "structure": {"cell": {"a": 7.255, "b": 5.869, "c": 7.888}, "sites": [["Cr", "4a", 0, 0, 0], ["Sn", "4c", 0.092, 0.25, 0.3607], ["B", "4c", 0.2792, 0.25, 0.7705], ["O", "4c", 0.1642, 0.25, 0.9091], ["O", "4c", 0.3978, 0.25, 0.3676], ["O", "8d", 0.162, 0.5469, 0.2012]], "relaxed_in": "r²SCAN+U (U = 1 eV on Cr)", "starting_structure": "a guess, made by putting other elements into another crystal's structure, and relaxing or resizing it with learned potentials"}, "values": {"has_imaginary_modes": false, "highest_frequency_cm-1": 1340, "optical_frequencies_at_gamma_cm-1": [87, 93, 102, 104, 111, 119, 122, 128, 131, 132, 159, 180, 187, 199, 207, 208, 220, 221, 224, 232, 260, 261, 269, 273, 281, 282, 294, 303, 308, 327, 334, 336, 337, 347, 358, 370, 374, 376, 398, 414, 420, 421, 438, 439, 443, 450, 454, 462, 474, 535, 542, 545, 548, 550, 567, 572, 576, 637, 647, 648, 661, 670, 681, 685, 685, 686, 690, 697, 706, 958, 965, 966, 966, 1220, 1227, 1245, 1247, 1250, 1250, 1250, 1340], "frequencies_at_zone_boundary_cm-1": {"q = (1/2, 0, 1/2)": [55, 55, 81, 81, 99, 99, 102, 102, 106, 106, 148, 148, 153, 153, 153, 153, 207, 207, 208, 208, 226, 226, 239, 239, 277, 277, 295, 295, 299, 299, 308, 308, 326, 326, 331, 331, 366, 366, 367, 367, 382, 382, 422, 422, 439, 439, 440, 440, 445, 445, 464, 464, 542, 542, 545, 545, 559, 559, 583, 583, 647, 647, 655, 655, 682, 682, 685, 685, 686, 686, 710, 710, 962, 962, 967, 967, 1223, 1223, 1247, 1247, 1250, 1250, 1311, 1311], "q = (0, 0, 1/2)": [70, 70, 76, 76, 93, 93, 100, 100, 118, 118, 147, 147, 158, 158, 159, 159, 203, 203, 206, 206, 232, 232, 232, 232, 270, 270, 279, 279, 297, 297, 314, 314, 320, 320, 336, 336, 336, 336, 364, 364, 390, 390, 426, 426, 434, 434, 454, 454, 454, 454, 488, 488, 544, 544, 544, 544, 559, 559, 583, 583, 641, 641, 654, 654, 678, 678, 681, 681, 692, 692, 713, 713, 962, 962, 966, 966, 1224, 1224, 1246, 1246, 1250, 1250, 1318, 1318], "q = (1/2, 0, 0)": [76, 76, 76, 76, 94, 94, 101, 101, 112, 112, 144, 144, 158, 158, 179, 179, 206, 206, 208, 208, 231, 231, 234, 234, 269, 269, 278, 278, 296, 296, 306, 306, 330, 330, 340, 340, 349, 349, 363, 363, 386, 386, 426, 426, 426, 426, 442, 442, 452, 452, 494, 494, 544, 544, 546, 546, 561, 561, 580, 580, 648, 648, 655, 655, 678, 678, 680, 680, 693, 693, 706, 706, 961, 961, 966, 966, 1223, 1223, 1246, 1246, 1250, 1250, 1319, 1319], "q = (0, 1/2, 0)": [80, 80, 93, 93, 102, 102, 119, 119, 123, 123, 129, 129, 169, 169, 178, 178, 203, 203, 214, 214, 226, 226, 234, 234, 266, 266, 268, 268, 291, 291, 297, 297, 318, 318, 332, 332, 354, 354, 363, 363, 400, 400, 427, 427, 428, 428, 436, 436, 455, 455, 472, 472, 535, 535, 556, 556, 575, 575, 600, 600, 636, 636, 654, 654, 680, 680, 683, 683, 691, 691, 695, 695, 962, 962, 966, 966, 1236, 1236, 1239, 1239, 1291, 1291, 1295, 1295], "q = (0, 1/2, 1/2)": [82, 82, 89, 89, 101, 101, 117, 117, 122, 122, 137, 137, 159, 159, 163, 163, 184, 184, 215, 215, 234, 234, 255, 255, 265, 265, 272, 272, 297, 297, 307, 307, 313, 313, 332, 332, 343, 343, 357, 357, 403, 403, 420, 420, 431, 431, 442, 442, 453, 453, 475, 475, 536, 536, 552, 552, 581, 581, 583, 583, 635, 635, 654, 654, 677, 677, 680, 680, 697, 697, 703, 703, 962, 962, 965, 965, 1234, 1234, 1246, 1246, 1259, 1259, 1323, 1323], "q = (1/2, 1/2, 0)": [96, 96, 96, 96, 102, 102, 102, 102, 128, 128, 128, 128, 161, 161, 161, 161, 205, 205, 205, 205, 241, 241, 241, 241, 273, 273, 273, 273, 303, 303, 303, 303, 324, 324, 324, 324, 350, 350, 350, 350, 423, 423, 423, 423, 428, 428, 428, 428, 455, 455, 455, 455, 548, 548, 548, 548, 582, 582, 582, 582, 648, 648, 648, 648, 679, 679, 679, 679, 696, 696, 696, 696, 964, 964, 964, 964, 1243, 1243, 1243, 1243, 1284, 1284, 1284, 1284], "q = (1/2, 1/2, 1/2)": [97, 97, 97, 97, 105, 105, 105, 105, 127, 127, 127, 127, 175, 175, 175, 175, 203, 203, 203, 203, 232, 232, 232, 232, 276, 276, 276, 276, 291, 291, 291, 291, 320, 320, 320, 320, 358, 358, 358, 358, 423, 423, 423, 423, 428, 428, 428, 428, 457, 457, 457, 457, 548, 548, 548, 548, 584, 584, 584, 584, 648, 648, 648, 648, 678, 678, 678, 678, 695, 695, 695, 695, 964, 964, 964, 964, 1238, 1238, 1238, 1238, 1289, 1289, 1289, 1289]}, "dispersion_cm-1": {"(ζ, 0, 0)": {"ζ = 0": [0, 0, 0, 87, 93, 102, 104, 113, 119, 122, 128, 131, 159, 164, 180, 187, 199, 207, 208, 220, 221, 224, 232, 260, 265, 270, 273, 281, 282, 294, 303, 308, 334, 336, 336, 337, 347, 358, 370, 374, 376, 398, 420, 421, 424, 438, 439, 443, 450, 462, 474, 507, 535, 542, 545, 548, 550, 567, 572, 595, 637, 648, 651, 661, 670, 681, 685, 685, 686, 697, 700, 706, 958, 965, 966, 966, 1220, 1227, 1247, 1250, 1250, 1251, 1292, 1340], "ζ = 1/4*": [44, 47, 48, 90, 93, 101, 102, 106, 112, 126, 129, 136, 157, 168, 182, 184, 196, 207, 209, 215, 216, 230, 233, 255, 261, 273, 277, 279, 288, 293, 301, 317, 326, 336, 337, 339, 357, 358, 359, 363, 368, 414, 416, 421, 430, 431, 434, 443, 451, 459, 482, 503, 539, 542, 546, 546, 554, 569, 570, 591, 642, 648, 652, 659, 672, 680, 683, 683, 688, 696, 703, 707, 959, 965, 966, 966, 1221, 1226, 1246, 1248, 1250, 1250, 1301, 1334], "ζ = 1/2": [76, 76, 76, 76, 94, 94, 101, 101, 112, 112, 144, 144, 158, 158, 179, 179, 206, 206, 208, 208, 231, 231, 234, 234, 269, 269, 278, 278, 296, 296, 306, 306, 330, 330, 340, 340, 349, 349, 363, 363, 386, 386, 426, 426, 426, 426, 442, 442, 452, 452, 494, 494, 544, 544, 546, 546, 561, 561, 580, 580, 648, 648, 655, 655, 678, 678, 680, 680, 693, 693, 706, 706, 961, 961, 966, 966, 1223, 1223, 1246, 1246, 1250, 1250, 1319, 1319]}, "(0, ζ, 0)": {"ζ = 0": [0, 0, 0, 87, 93, 102, 104, 111, 119, 122, 131, 132, 132, 159, 180, 187, 199, 207, 208, 220, 224, 225, 232, 260, 261, 269, 273, 282, 282, 296, 303, 308, 327, 334, 336, 337, 347, 358, 374, 376, 398, 411, 414, 420, 421, 439, 439, 443, 450, 454, 462, 474, 535, 545, 548, 550, 567, 572, 576, 588, 637, 647, 648, 661, 670, 681, 685, 685, 690, 691, 697, 706, 958, 965, 966, 966, 1220, 1245, 1247, 1250, 1250, 1251, 1309, 1340], "ζ = 1/4*": [51, 55, 81, 89, 98, 99, 111, 119, 120, 123, 127, 144, 146, 151, 174, 181, 198, 200, 217, 219, 230, 233, 235, 246, 252, 263, 272, 279, 285, 295, 307, 320, 322, 327, 331, 332, 345, 351, 356, 372, 403, 408, 408, 424, 429, 438, 442, 444, 445, 458, 462, 474, 528, 542, 555, 561, 571, 572, 586, 593, 636, 640, 650, 658, 675, 680, 683, 686, 689, 692, 698, 699, 959, 965, 966, 966, 1226, 1238, 1239, 1246, 1269, 1269, 1305, 1324], "ζ = 1/2": [80, 80, 93, 93, 102, 102, 119, 119, 123, 123, 129, 129, 169, 169, 178, 178, 203, 203, 214, 214, 226, 226, 234, 234, 266, 266, 268, 268, 291, 291, 297, 297, 318, 318, 332, 332, 354, 354, 363, 363, 400, 400, 427, 427, 428, 428, 436, 436, 455, 455, 472, 472, 535, 535, 556, 556, 575, 575, 600, 600, 636, 636, 654, 654, 680, 680, 683, 683, 691, 691, 695, 695, 962, 962, 966, 966, 1236, 1236, 1239, 1239, 1291, 1291, 1295, 1295]}, "(0, 0, ζ)": {"ζ = 0": [0, 0, 0, 87, 93, 102, 104, 111, 119, 125, 128, 131, 132, 159, 182, 187, 199, 208, 214, 220, 221, 224, 232, 260, 261, 269, 274, 281, 282, 294, 303, 308, 327, 334, 336, 342, 347, 358, 370, 374, 380, 398, 414, 420, 421, 438, 439, 443, 454, 455, 462, 519, 535, 542, 545, 548, 550, 572, 576, 592, 637, 647, 648, 661, 670, 685, 685, 686, 690, 697, 703, 706, 958, 965, 966, 966, 1220, 1227, 1245, 1250, 1250, 1251, 1289, 1340], "ζ = 1/4*": [43, 44, 54, 83, 93, 98, 103, 108, 116, 127, 134, 137, 139, 156, 177, 182, 196, 206, 211, 216, 217, 227, 236, 251, 261, 275, 276, 279, 294, 294, 301, 311, 324, 334, 335, 336, 341, 354, 360, 368, 379, 401, 415, 421, 435, 442, 444, 449, 455, 457, 460, 510, 538, 542, 545, 547, 553, 568, 578, 590, 638, 645, 650, 659, 672, 683, 684, 684, 688, 696, 708, 712, 959, 964, 966, 966, 1221, 1226, 1245, 1248, 1250, 1250, 1299, 1334], "ζ = 1/2": [70, 70, 76, 76, 93, 93, 100, 100, 118, 118, 147, 147, 158, 158, 159, 159, 203, 203, 206, 206, 232, 232, 232, 232, 270, 270, 279, 279, 297, 297, 314, 314, 320, 320, 336, 336, 336, 336, 364, 364, 390, 390, 426, 426, 434, 434, 454, 454, 454, 454, 488, 488, 544, 544, 544, 544, 559, 559, 583, 583, 641, 641, 654, 654, 678, 678, 681, 681, 692, 692, 713, 713, 962, 962, 966, 966, 1224, 1224, 1246, 1246, 1250, 1250, 1318, 1318]}}, "density_of_states": {"bin_width_cm-1": 100, "percent_of_modes": [6, 14, 15, 13, 13, 10, 13, 1, 0, 5, 0, 0, 8, 2]}, "mean_frequency_cm-1": 482, "mean_frequency_by_element_cm-1": {"Cr": 326, "Sn": 132, "B": 884, "O": 508}, "debye_temperature_of_the_mean_frequency_K": 924, "widest_gap_cm-1": 253, "branch_groups": [{"branches": 52, "range_cm-1": [0, 519], "kinetic_energy_percent": {"O": 52, "Sn": 23, "Cr": 20}}, {"branches": 8, "range_cm-1": [528, 599], "kinetic_energy_percent": {"O": 82, "Cr": 15}}, {"branches": 4, "range_cm-1": [635, 661], "kinetic_energy_percent": {"O": 63, "B": 35}}, {"branches": 8, "range_cm-1": [670, 714], "kinetic_energy_percent": {"O": 70, "B": 27}}, {"branches": 4, "range_cm-1": [958, 967], "kinetic_energy_percent": {"O": 99}}, {"branches": 8, "range_cm-1": [1220, 1340], "kinetic_energy_percent": {"B": 73, "O": 26}}], "zero_point_energy_meV_per_atom": 89.6, "vibrational_free_energy_meV_per_atom": {"50 K": 89, "100 K": 88, "200 K": 81, "298 K": 67, "600 K": -6, "1000 K": -155}, "vibrational_entropy_J_per_K_mol_atoms": {"50 K": 1.0, "100 K": 3.8, "200 K": 10.3, "298 K": 16.1, "600 K": 29.7, "1000 K": 41.3}, "isochoric_heat_capacity_J_per_K_mol_atoms": {"50 K": 2.3, "100 K": 6.3, "200 K": 12.7, "298 K": 16.6, "600 K": 21.7, "1000 K": 23.6}, "isochoric_specific_heat_at_298_K_J_per_g_K": 0.472, "mean_on_site_force_constant_N_per_m": {"Cr": 390, "Sn": 159, "B": 598, "O": 313}, "rms_displacement_along_one_axis_at_298_K_Å": {"Cr": 0.061, "Sn": 0.077, "B": 0.072, "O": 0.079}, "rms_displacement_along_one_axis_at_0_K_Å": {"Cr": 0.036, "Sn": 0.036, "B": 0.051, "O": 0.054}, "rms_displacement_by_axis_at_298_K_Å": {"Cr": {"a": 0.066, "b": 0.054, "c": 0.061}, "Sn": {"a": 0.081, "b": 0.079, "c": 0.071}, "B": {"a": 0.076, "b": 0.064, "c": 0.074}, "O": {"a": 0.088, "b": 0.066, "c": 0.082}}}, "ground_state": {"method": "r²SCAN+U", "program": "dft", "energy_above_hull_meV_per_atom": 0, "magnetic_order": "antiferromagnetic"}, "notes_on_the_results": {"notes": ["The optical frequencies at Γ are without the shift of the longitudinal modes, which takes none above the highest.", "The zone's boundary is listed only where a wave doubles the cell. The softest mode there has 45% of its kinetic energy on Sn, 27% on Cr and 25% on O.", "The forces are those of its calculated antiferromagnetic order at 0 K."]}, "run_times": {"this_property": ["r²SCAN+U single point, 115 runs (spin-polarised): from 20 s (28 atoms, 64 k-points) to 1.7 min (56 atoms, 32 k-points) on 16 vCPUs (AMD EPYC), summing to 1.8 h.", "PBEsol+U single point (28 atoms, 36 k-points, spin-polarised): 22 s on 4 vCPUs (AMD EPYC).", "PBEsol+U single point (28 atoms, 120 k-points, spin-polarised): 22 s on 16 vCPUs (AMD EPYC).", "PBEsol+U relaxation (28 atoms, 36 k-points, spin-polarised, 6 steps): 17 s on 16 vCPUs (AMD EPYC).", "PBEsol+U single point with band energies, 5 runs (28 atoms, 120 k-points, spin-polarised): from 22 s (bands at 15 k-points) to 40 s (bands at 73 k-points) on 16 vCPUs (AMD EPYC), summing to 2.3 min.", "PBEsol+U DFPT permittivity and Born charges with their ground state (28 atoms, 48 k-points, further k-points of its own for the field's response, spin-polarised): 72 s on 16 vCPUs (AMD EPYC).", "phonopy, phonon spectrum and thermal properties from given force constants (28 atoms): 10 s on 4 vCPUs (Intel Xeon).", "phonopy, phonon density of states from given force constants (28 atoms): 2 s on 4 vCPUs (Intel Xeon).", "phonopy, phonon dispersion from given force constants (28 atoms): 2 s on 4 vCPUs (Intel Xeon).", "Together these used 31 vCPU-hours."]}}